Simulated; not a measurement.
{"series": "Ru(C2H5)Cp(CO)2* → Ru(C2H4)Cp(CO)2* + H* (Cp is cyclopentadienyl, C5H5) on Ru(0001)", "what_changes": "the layer that covers the face", "about": "These values are gathered from the members' own records, and the series may have further members that aren't given here. A pair of members is compared in the methods that have both. The methods disagree on it if two put it in opposite orders, each by more than any stated margin, and it's otherwise too close to tell if one is within that margin. Signs are counted likewise. A percentage is null where the mean size is within the margin. Agreement between methods doesn't show that they're right.", "quantities": [{"quantity": "the top above the free molecule, in eV", "methods_and_checks": ["Plane-wave PAW DFT. rev-vdW-DF2 made the structures and vibrations, from starts that learned potentials proposed, and r²SCAN+rVV10, optB88-vdW and RPBE are single points on those structures. optB88-vdW is close kin to rev-vdW-DF2, so their agreement shows little. RPBE has no dispersion, so it binds large fragments too weakly, to the slab and to each other. A star marks what is adsorbed. Energies are electronic, with no zero-point energy unless they say so. PET-MAD ran with D3 dispersion. A covered cell keeps its whole layer, and no barrier to getting through that is counted. Against 15 barriers of small molecules on Ru, Rh, Ir and NiAl, derived from measurements (three are those of functionals that match molecular beams, one of them RPBE), the mean absolute error was 0.41 eV (46% of the mean size) in rev-vdW-DF2, 0.50 (55%) in r²SCAN+rVV10, 0.35 (39%) in optB88-vdW and 0.16 (18%) in RPBE. On average rev-vdW-DF2 put the 7 from the gas 0.56 eV (77%) too low, the 5 splittings on the surface 0.29 eV (31%) too low and the 3 recombinations 0.28 eV (22%) too high. In rev-vdW-DF2, 29 differences between them of over 0.2 eV (0.87 on average) were 58% off, and 86% had the right sign. So rev-vdW-DF2 missed our pass mark (0.2 eV and 25%, with differences under 50% off and 85% right in sign). RPBE met it. Trends between faces are barely tested. No measured case had a halogen, a precursor or a large ligand, or was on Mo or a silicide. That check is of clean faces. Among spectators only two values were checked, water's binding among O on Ru and CO's barrier to burning among O on Rh (with 0.44 of a layer, against the measured 0.5), and the mean absolute error was 0.18 eV (20% of the mean size) in rev-vdW-DF2, 0.33 (37%) in r²SCAN+rVV10, 0.18 (21%) in optB88-vdW and 0.27 (30%) in RPBE. These are too few for a pass."], "members": [{"member": "none", "rev-vdW-DF2": -2.11, "r²SCAN+rVV10": -2.6, "optB88-vdW": -1.88, "RPBE": 0.64}, {"member": "(Cp)*, 2 in the cell, or 1.3 a nm² (Cp is cyclopentadienyl, C5H5)", "rev-vdW-DF2": -1.99, "r²SCAN+rVV10": -2.47, "optB88-vdW": -1.82, "RPBE": 0.88}, {"member": "(Cp)*, 3 in the cell, or 1.9 a nm² (Cp is cyclopentadienyl, C5H5)", "rev-vdW-DF2": -1.89, "r²SCAN+rVV10": -2.39, "optB88-vdW": -1.75, "RPBE": 1.33}, {"member": "C2H5*, 5 in the cell, or 3.1 a nm²", "note": "Its own record lists doubts.", "rev-vdW-DF2": -1.58, "r²SCAN+rVV10": -2.06, "optB88-vdW": -1.68, "RPBE": 1.58}, {"member": "NH*, 6 in the cell, or 3.8 a nm²", "rev-vdW-DF2": -1.42, "r²SCAN+rVV10": -1.83, "optB88-vdW": -1.22, "RPBE": 1.38}, {"member": "C2H5*, 8 in the cell, or 5.0 a nm²", "note": "Its own record lists doubts. ", "rev-vdW-DF2": -0.01, "r²SCAN+rVV10": -0.48, "optB88-vdW": -0.1, "RPBE": 4.06}, {"member": "O*, 8 in the cell, or 5.0 a nm²", "rev-vdW-DF2": -1.39, "r²SCAN+rVV10": -1.8, "optB88-vdW": -1.16, "RPBE": 1.52}, {"member": "CO*, 12 in the cell, or 7.5 a nm²", "rev-vdW-DF2": -1.58, "r²SCAN+rVV10": -1.98, "optB88-vdW": -1.2, "RPBE": 2.86}, {"member": "H*, 12 in the cell, or 7.5 a nm²", "rev-vdW-DF2": -1.89, "r²SCAN+rVV10": -2.38, "optB88-vdW": -1.66, "RPBE": 0.92}, {"member": "NH*, 12 in the cell, or 7.5 a nm²", "note": "Its own record lists doubts. ", "rev-vdW-DF2": -0.86, "r²SCAN+rVV10": -1.43, "optB88-vdW": -0.69, "RPBE": 2.42}, {"member": "H*, 16 in the cell, or 10.1 a nm²", "note": "Its own record lists doubts.", "rev-vdW-DF2": -1.67, "r²SCAN+rVV10": -2.14, "optB88-vdW": -1.46, "RPBE": 1.18}, {"member": "O*, 16 in the cell, or 10.1 a nm²", "note": "Its own record lists doubts.", "rev-vdW-DF2": -0.4, "r²SCAN+rVV10": -0.59, "optB88-vdW": -0.54, "RPBE": 0.87}], "agreement": {"margin": 0.05, "all methods but RPBE": {"on_each_member's_sign": {"agree": 11, "disagree": 0, "too_close_to_tell": 1}, "on_each_pair's_order": {"agree": 59, "disagree": 1, "too_close_to_tell": 6}}, "all methods": {"on_each_member's_sign": {"agree": 0, "disagree": 12}, "on_each_pair's_order": {"agree": 44, "disagree": 15, "too_close_to_tell": 7}}, "r²SCAN+rVV10 against rev-vdW-DF2": {"on_each_member's_sign": {"agree": 11, "disagree": 0, "too_close_to_tell": 1}, "on_each_pair's_order": {"agree": 63, "disagree": 0, "too_close_to_tell": 3}, "mean_difference": -0.447, "mean_absolute_difference_as_percent_of_the_mean_size": 31.9, "mean_absolute_difference_in_changes_between_members_as_percent_of_their_mean_size": 12.7}, "optB88-vdW against rev-vdW-DF2": {"on_each_member's_sign": {"agree": 11, "disagree": 0, "too_close_to_tell": 1}, "on_each_pair's_order": {"agree": 59, "disagree": 1, "too_close_to_tell": 6}, "mean_difference": 0.136, "mean_absolute_difference_as_percent_of_the_mean_size": 13.6, "mean_absolute_difference_in_changes_between_members_as_percent_of_their_mean_size": 24.1}, "RPBE against rev-vdW-DF2": {"on_each_member's_sign": {"agree": 0, "disagree": 11, "too_close_to_tell": 1}, "on_each_pair's_order": {"agree": 46, "disagree": 13, "too_close_to_tell": 7}, "mean_difference": 3.04, "mean_absolute_difference_as_percent_of_the_mean_size": 217.0, "mean_absolute_difference_in_changes_between_members_as_percent_of_their_mean_size": 111.0}}}]}